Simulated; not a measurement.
{"formula": "K2NaMoO3F3", "space_group": "P4_2nm", "property": "spin–orbit splittings at the band edges", "method": {"name": "r²SCAN with spin–orbit coupling", "program": "dft", "known_error": "In our tests on 11 semiconductors with no atom heavier than tellurium, r²SCAN's split-off energies were typically 5% under the measured ones (in Carrier and Wei, arXiv:cond-mat/0403409), while its gaps are usually too narrow, and its spin splittings have had only one test against measurement (Sakano et al., arXiv:1205.3005)."}, "notes": ["The bands, and so the gap, were made self-consistent with spin–orbit coupling, with no atom moved.", "Coordinates of k are in the reciprocal axes of the conventional cell.", "The remaining notes are on the crystal's structure and ground state.", "In a wide-gap oxide of Ti, V, Nb, Ta, Mo or W, the gap in r²SCAN is typically 0 to 15% below the measured edge of absorption, by our tests."], "values": {"r²SCAN_gap_without_the_coupling_eV": 3.34, "r²SCAN_gap_with_the_coupling_eV": 3.34, "valence_top_at": "near k = (0.04, 0.04, 0)", "conduction_bottom_at": "near k = (0.5, 0.17, 0.5)", "valence_spin_splitting_meV": 1, "conduction_spin_splitting_meV": 5, "conduction_spin_splitting_coefficient_α_eV_Å": "under 0.05"}, "structure": {"cell": {"a": 5.881, "c": 8.521}, "sites": [["K", "4b", 0, 0.5, 0], ["Na", "2a", 0, 0, 0.2428], ["Mo", "2a", 0, 0, 0.7606], ["O", "2a", 0, 0, 0.9651], ["O", "4c", 0.2128, 0.2128, 0.7191], ["F", "2a", 0, 0, 0.5024], ["F", "4c", 0.2625, 0.2625, 0.2406]], "relaxed_in": "r²SCAN", "starting_structure": "a calculated one from the Materials Project"}, "ground_state": {"method": "r²SCAN", "program": "dft", "energy_above_hull_meV_per_atom": 57, "magnetic_order": "none"}, "notes_on_the_results": {"notes": ["Without the coupling, neither edge is a threefold level that lies clear of the other bands, so no split-off energy is given.", "Spins at the valence edge: the band's two branches lie within 1 meV of each other. At Γ the level is fourfold, or nearly, so no one linear coefficient describes it.", "Spins at the conduction edge: the band's two branches lie 5.2 meV apart. The edge lies 0.178 Å⁻¹ from R, where time reversal makes them meet, and under 1 meV lower than the band there. Near R they have no splitting that is linear in k, or one with a coefficient under 0.05 eV Å. The fit gives about 0.018, which is too small to be resolved here."]}, "run_times": {"this_property": ["r²SCAN+SOC single point with band energies (20 atoms, 36 k-points, with a search for the band edges over many further k-points): 27 s on 16 vCPUs (AMD EPYC)."]}}